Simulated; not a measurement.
{"formula": "SrNiCu3", "space_group": "Cmcm", "property": "optical response and colour of a metal", "method": {"name": "r²SCAN", "program": "dft", "known_error": "In our tests on 21 metals, its reflectance near 633 nm missed the measured one by 4 percentage points in the median, but by 19 to 28 in copper, TiN and AuAl₂, and in an earlier test by 38 in VN."}, "notes": ["The spectrum is that of independent particles, without local fields or spin–orbit coupling. The free electrons' damping isn't calculated, but taken as 0.1 eV. The transitions between bands are smeared by 0.1 eV, and their lifetimes, which would smooth peaks and dips, are left out.", "A reflectance is a flat surface's at normal incidence, and the colour is that of its mirror reflection in daylight. They and ε are means over polarisations. The film is free-standing and has that mean ε, and the sunlight is AM1.5G. The sphere is far smaller than the wavelength, and a value for a range is a mean over photon energy.", "r²SCAN puts the filled d bands of Cu too high, so any transitions from them begin too low, in a true metal by some tenths of an eV.", "The lowest plasmon is taken as the first energy at which ε₁ rises through zero with an ε₂ under 2, or under 5 if that zero is sharp. The strongest peak of energy loss can lie far higher. Over 8 eV ε₁ often grazes zero, so the plasmon can be many eV wide, and another zero could have counted. Its energy hasn't been tested against measurement."], "values": {"unscreened_plasma_energy_of_free_electrons_eV": 3.55, "least_unscreened_plasma_energy_over_polarisations_eV": 3.27, "polarisation_of_plasmon_and_onset": "along c", "lowest_plasmon_eV": 9.8, "interband_onset_eV": null, "reflectance_percent": {"450 nm": 50, "550 nm": 58, "633 nm": 60, "650 nm": 60}, "permittivity_at_633_nm": {"ε1": -7.0, "ε2": 15}, "interband_ε2": {"0.5 eV": 89, "0.75 eV": 62, "1 eV": 42, "1.25 eV": 25, "1.5 eV": 21, "2 eV": 15, "3 eV": 9.4, "5 eV": 4.7}, "plasmonic_quality_−ε1/ε2_at_633_nm": 0.46, "colour_CIELAB": {"L*": 81, "a*": 0, "b*": 7, "C*": 7}, "sunlight_absorbed_by_an_opaque_piece_percent": 36, "daylight_through_a_10_nm_film_percent": 32, "width_of_hyperbolic_range_eV": 0.0, "absorption_of_a_small_sphere_in_water_um2_per_um3": {"400 to 700 nm": 23, "700 to 1350 nm": 5.3}, "mean_interband_ε2_from_800_to_2500_nm": 45}, "structure": {"cell": {"a": 5.848, "b": 11.502, "c": 4.774}, "sites": [["Sr", "4c", 0, 0.3973, 0.25], ["Ni", "4a", 0, 0, 0], ["Cu", "4c", 0, 0.8091, 0.25], ["Cu", "8g", 0.204, 0.1559, 0.25]], "relaxed_in": "r²SCAN", "starting_structure": "a calculated one from the Alexandria database"}, "ground_state": {"method": "r²SCAN", "program": "dft", "energy_above_hull_meV_per_atom": 97, "magnetic_order": "none"}, "notes_on_the_results": {"notes": ["The free electrons' plasma energy is 3.55 eV (3.3 along a, 3.4 along b and 4.0 along c). The plasmon is given for light polarised along c, where the crystal conducts best. With the transitions between bands, the lowest plasmon lies at 9.80 eV, where that polarisation's ε₁ rises through zero and ε₂, with the free electrons' part, is 1.2.", "For light polarised along c, the ε₂ of the transitions between bands is already over 1 at 0.3 eV, the lowest energy that is looked at, so no onset is given. A clear window, in which it stays under 1 just above the plasmon, is looked for only where the plasmon lies under 5 eV.", "At 633 nm, depending on the polarisation, it reflects 54% along a, 63% along b and 63% along c, a contrast of 9 points.", "The absorption of a small sphere of it in water has no strong, clear peak between 0.5 and 5 eV, but rises to 101 μm² per μm³ by 5 eV. The sphere's plasmon needs ε₁ near −3.5 and a small ε₂."]}, "run_times": {"this_property": ["r²SCAN single point with independent-particle optics (10 atoms, 420 k-points, 210-point k-mesh for the optics, 155 bands, k·p interpolation between the k-points): 2.5 min on 4 vCPUs (Intel Xeon)."]}}